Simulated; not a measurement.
{"formula": "CaLa2P", "space_group": "R-3m", "property": "Bader charges", "method": {"name": "r²SCAN+rVV10, with Bader's analysis of the density", "program": "our DFT code", "known_error": "In our tests on over 100 crystals, our DFT code's and VASP's mean charges of an element differed by 0.01 e in the median, and by about 0.3 e at most, in perchlorates, where our DFT code's match a calculation with all the electrons."}, "notes": ["A Bader charge is not an oxidation state: in a salt it's usually smaller, and in an alloy it also counts how the atoms share the space.", "Our own script averages the atoms' charges, and gives any maximum of the density on a bond between two like atoms of a non-metal or metalloid to those atoms.", "Electrons between the atoms, as in an electride, count as an atom's unless the density has a maximum there."], "caution": "The crystal's structure or ground state is in some doubt; see the notes after the results.", "structure": {"cell": {"a": 4.126, "c": 29.518}, "sites": [["Ca", "3a", 0, 0, 0], ["La", "6c", 0, 0, 0.2236], ["P", "3b", 0, 0, 0.5]], "relaxed_in": "r²SCAN+rVV10", "starting_structure": "a calculated one from the Alexandria database"}, "values": {"mean_charges_e": {"Ca": 0.0, "La": 0.99, "P": -1.86}, "mean_basin_volumes_Å3": {"Ca": 44.3, "La": 33.8, "P": 30.8}, "electrons_outside_the_atoms_per_formula_unit": 0.13}, "ground_state": {"method": "r²SCAN+rVV10", "program": "our DFT code", "energy_above_hull_meV_per_atom": 61, "magnetic_order": "antiferromagnetic"}, "notes_on_the_results": {"notes": ["The density has maxima away from the nuclei, whose 0.13 electrons per formula unit belong to no atom.", "The remaining notes are on the crystal's structure and ground state.", "Only some starts reach its moments, and DFT often gives such a metal moments that the real one lacks, so this one's may not be real."]}, "run_times": {"this_property": ["Our DFT code, r²SCAN+rVV10 single point with Bader charges (8 atoms, 361 k-points, spin-polarised): 52 s on 16 vCPUs (Intel Xeon)."]}}